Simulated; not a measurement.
{"material": "amorphous La₀.₈P₀.₂O₁.₇ on 4H-SiC", "family": "amorphous insulators on GaN and silicon carbide", "design": {"channel": "4H-SiC", "host": "La", "guest": "P", "share": 0.2, "nitrogen": 0}, "what": "one cell of amorphous La₀.₈P₀.₂O₁.₇", "formula": "La29O61P7", "method": "Quenched from the melt with the learned potential PET-MAD, which also gave the vibrations, and relaxed with its cell in r²SCAN (our DFT code). The gap with vibrations is from one snapshot, so its difference from the gap at rest is noisy. A gap is at Γ. It passes over one filled level for every 20 anions, and up to as many empty ones that are spread over fewer than ten atoms. The optical permittivity is from r²SCAN in VASP.", "check_against_measurements": {"summary": "Barriers for holes were compared with 18 photoemission values from three groups, mostly of simple oxides on GaN. A change of insulator within one group's values was 0.63 eV off, against 1.03 eV for predicting no change, but among the metal oxides alone it was hardly better than predicting no change. Barriers for electrons failed the same check (1.6 eV off, no better than no change), and oxynitrides, the interface's own dipole and the other properties are unchecked.", "properties": {"barrier for holes": {"bar": "missed, with an error in a change of 0.63 eV, where 0.5 was allowed and predicting no change gives 1.03", "least_change_taken_as_resolved": "0.65 eV"}}, "failed": {"barrier for electrons": "an error in a change of 1.63 eV, against a bar of 0.50 and 1.60 for predicting no change"}}, "known_limit": "Against 12 measured cases on GaN and SiC, ten of this method's conduction edges were within about 0.8 eV, as often high as low. MgO's was about 3 eV too low, and that of an oxide of Al and Ti 1.5 eV too high. So a change in the barrier for electrons between insulators was no better than predicting none.", "caveats": ["By our own rule, a cell is partly crystallised if its cations' strongest Bragg peak is over half a perfect crystal's. Glassy ones have 0.15 to 0.4 of it, and some lie between.", "The hybrid's gaps of these glasses can miss those of real films by about 2 eV either way. Silica's is 9.9 eV against a measured 8.9 (Afanas'ev and Stesmans, 2000), and MgO's barriers on GaN are 2.3 eV for holes and 0.1 for electrons, against a measured 1.2 and 2.8 (Supardan and colleagues, 2019)."], "quench_ps": 14.1, "partly_crystallised": false, "density_g_cm3": 5.564, "optical_permittivity_zz": 3.748, "gap_ev": {"r2scan": 4.279, "hse06": 5.313, "dielectric_dependent_pbe0": 6.2, "dielectric_dependent_pbe0_with_vibrations": 5.63}, "cations": {"La": {"anions_around": 6.931, "median_bond_angstrom": 2.518}, "P": {"anions_around": 4.0, "median_bond_angstrom": 1.545}}, "largest_force_left_ev_angstrom": 0.296, "structure_from_learned_potential": {"lattice_angstrom": [[11.622, 0.0, 0.0], [0.0, 11.622, 0.0], [0.0, 0.0, 11.622]], "sites_fractional": [["O", 0.7062, 0.9419, 0.1551], ["La", 0.9744, 0.6847, 0.0872], ["La", 0.5521, 0.3354, 0.1392], ["La", 0.0978, 0.99, 0.6345], ["O", 0.5055, 0.5342, 0.1274], ["O", 0.737, 0.5192, 0.4856], ["O", 0.3874, 0.3276, 0.2785], ["La", 0.6857, 0.0665, 0.8784], ["O", 0.787, 0.6282, 0.0652], ["La", 0.0771, 0.4662, 0.3189], ["O", 0.0116, 0.4699, 0.1136], ["P", 0.3839, 0.3674, 0.4043], ["La", 0.2247, 0.1939, 0.1754], ["O", 0.7322, 0.2725, 0.8407], ["O", 0.6797, 0.8634, 0.915], ["O", 0.4948, 0.3875, 0.9047], ["O", 0.5792, 0.1331, 0.0536], ["La", 0.7605, 0.9919, 0.5706], ["O", 0.1695, 0.1219, 0.4372], ["O", 0.4102, 0.2686, 0.4894], ["O", 0.9488, 0.0135, 0.4979], ["La", 0.7922, 0.7379, 0.7896], ["O", 0.1617, 0.56, 0.6609], ["La", 0.3018, 0.8564, 0.1157], ["O", 0.7405, 0.381, 0.0851], ["La", 0.3573, 0.5627, 0.9972], ["La", 0.2603, 0.1265, 0.8529], ["O", 0.4827, 0.1988, 0.7827], ["O", 0.2618, 0.4125, 0.4283], ["P", 0.0905, 0.4361, 0.0096], ["O", 0.5367, 0.3944, 0.6944], ["O", 0.8371, 0.5405, 0.7573], ["O", 0.5252, 0.6867, 0.6401], ["O", 0.1183, 0.5505, 0.9477], ["La", 0.9498, 0.2031, 0.4125], ["La", 0.2128, 0.2762, 0.5921], ["O", 0.4606, 0.8209, 0.2373], ["O", 0.3362, 0.3543, 0.7603], ["O", 0.3556, 0.013, 0.4068], ["La", 0.6443, 0.3289, 0.4998], ["O", 0.9199, 0.8935, 0.1663], ["O", 0.8485, 0.0888, 0.2362], ["O", 0.2872, 0.0775, 0.6559], ["La", 0.9067, 0.2322, 0.7735], ["La", 0.764, 0.5178, 0.2572], ["La", 0.4269, 0.6341, 0.2943], ["La", 0.9027, 0.4791, 0.5758], ["O", 0.4326, 0.7554, 0.9997], ["O", 0.5775, 0.8958, 0.4826], ["La", 0.5016, 0.7994, 0.8136], ["O", 0.2825, 0.6488, 0.1664], ["O", 0.1094, 0.7647, 0.6206], ["O", 0.6473, 0.348, 0.3049], ["O", 0.8577, 0.0372, 0.7451], ["O", 0.1684, 0.9053, 0.4482], ["La", 0.6555, 0.708, 0.4913], ["La", 0.6265, 0.7441, 0.0789], ["P", 0.1534, 0.6509, 0.5649], ["O", 0.1337, 0.8042, 0.0256], ["O", 0.0555, 0.3464, 0.5076], ["O", 0.2046, 0.3861, 0.0543], ["O", 0.3378, 0.6563, 0.8083], ["O", 0.1562, 0.0922, 0.0212], ["La", 0.9678, 0.8069, 0.4132], ["P", 0.8186, 0.9597, 0.2225], ["La", 0.7063, 0.4648, 0.8957], ["O", 0.27, 0.6625, 0.5052], ["O", 0.1499, 0.9387, 0.8195], ["O", 0.1962, 0.0003, 0.2591], ["O", 0.8801, 0.1234, 0.9708], ["O", 0.3805, 0.2064, 0.0239], ["O", 0.0574, 0.2624, 0.2428], ["O", 0.0201, 0.3489, 0.9398], ["O", 0.7944, 0.9077, 0.344], ["O", 0.5995, 0.9768, 0.7158], ["O", 0.8335, 0.2832, 0.5769], ["La", 0.1444, 0.7295, 0.8312], ["La", 0.0062, 0.968, 0.9663], ["La", 0.3905, 0.5536, 0.6488], ["P", 0.2247, 0.0085, 0.3882], ["O", 0.632, 0.6659, 0.2959], ["O", 0.6198, 0.6461, 0.8742], ["O", 0.6317, 0.1269, 0.4804], ["O", 0.9013, 0.401, 0.3449], ["O", 0.4287, 0.0072, 0.9514], ["O", 0.8274, 0.7855, 0.5691], ["La", 0.8944, 0.2594, 0.1058], ["La", 0.5552, 0.9775, 0.3121], ["O", 0.9461, 0.6507, 0.2826], ["La", 0.4713, 0.0585, 0.5885], ["O", 0.0999, 0.1815, 0.7288], ["P", 0.4666, 0.3296, 0.7878], ["P", 0.453, 0.0967, 0.0455], ["O", 0.4123, 0.0513, 0.1631], ["O", 0.9513, 0.7746, 0.8877], ["O", 0.0578, 0.6155, 0.4789], ["O", 0.4675, 0.4669, 0.4341]]}, "structure_after_r2scan": {"lattice_angstrom": [[11.726, 0.116, 0.311], [0.116, 11.184, -0.511], [0.311, -0.511, 11.914]], "sites_fractional": [["O", 0.7039, 0.9348, 0.1935], ["La", 0.9608, 0.6794, 0.0786], ["La", 0.5423, 0.3581, 0.1482], ["La", 0.0969, 0.9878, 0.6463], ["O", 0.523, 0.5494, 0.0857], ["O", 0.7114, 0.5265, 0.4872], ["O", 0.4121, 0.2499, 0.2965], ["La", 0.7064, 0.0821, 0.8697], ["O", 0.7766, 0.6343, 0.0688], ["La", 0.0767, 0.4744, 0.2831], ["O", 0.9834, 0.4513, 0.0938], ["P", 0.3652, 0.3639, 0.3674], ["La", 0.2263, 0.1986, 0.176], ["O", 0.7614, 0.2825, 0.8496], ["O", 0.6724, 0.8807, 0.9192], ["O", 0.5015, 0.3867, 0.8895], ["O", 0.5776, 0.1488, 0.0415], ["La", 0.7765, 0.0341, 0.5648], ["O", 0.1598, 0.1263, 0.4763], ["O", 0.4046, 0.3726, 0.4893], ["O", 0.9623, 0.0013, 0.4934], ["La", 0.7906, 0.7477, 0.7889], ["O", 0.1857, 0.5408, 0.641], ["La", 0.2875, 0.8697, 0.1184], ["O", 0.7287, 0.3888, 0.0901], ["La", 0.3528, 0.5722, 0.0091], ["La", 0.2514, 0.1304, 0.8562], ["O", 0.5221, 0.1839, 0.7661], ["O", 0.2324, 0.3576, 0.3749], ["P", 0.0897, 0.4183, 0.0097], ["O", 0.5452, 0.3852, 0.6834], ["O", 0.8438, 0.5292, 0.7554], ["O", 0.5108, 0.714, 0.635], ["O", 0.1115, 0.5303, 0.9452], ["La", 0.9705, 0.2063, 0.4162], ["La", 0.2094, 0.3064, 0.5971], ["O", 0.4609, 0.8474, 0.2205], ["O", 0.3515, 0.3224, 0.7532], ["O", 0.3534, 0.0445, 0.4301], ["La", 0.6406, 0.3219, 0.487], ["O", 0.9188, 0.8901, 0.1904], ["O", 0.8332, 0.0855, 0.2871], ["O", 0.2998, 0.0203, 0.6919], ["La", 0.9261, 0.2738, 0.7483], ["La", 0.7613, 0.5267, 0.2661], ["La", 0.4156, 0.6962, 0.3275], ["La", 0.8914, 0.516, 0.5611], ["O", 0.4259, 0.7662, 0.0001], ["O", 0.5216, 0.872, 0.4442], ["La", 0.4994, 0.8121, 0.8262], ["O", 0.2825, 0.6734, 0.1855], ["O", 0.1245, 0.7528, 0.6219], ["O", 0.6645, 0.3338, 0.2945], ["O", 0.8783, 0.0676, 0.732], ["O", 0.189, 0.9006, 0.4482], ["La", 0.6584, 0.7376, 0.4986], ["La", 0.6123, 0.7569, 0.0838], ["P", 0.1751, 0.6373, 0.5558], ["O", 0.1331, 0.7882, 0.0199], ["O", 0.0261, 0.3458, 0.5722], ["O", 0.193, 0.4032, 0.0856], ["O", 0.3338, 0.6496, 0.8175], ["O", 0.18, 0.0616, 0.0364], ["La", 0.9835, 0.8012, 0.4168], ["P", 0.8132, 0.9499, 0.258], ["La", 0.6999, 0.4763, 0.9126], ["O", 0.2949, 0.6507, 0.503], ["O", 0.1216, 0.9349, 0.8257], ["O", 0.2052, 0.0212, 0.2825], ["O", 0.855, 0.1023, 0.0046], ["O", 0.3778, 0.2241, 0.0224], ["O", 0.0408, 0.2501, 0.2308], ["O", 0.0672, 0.3043, 0.9356], ["O", 0.7942, 0.8882, 0.3699], ["O", 0.6469, 0.9315, 0.6827], ["O", 0.8115, 0.2433, 0.5535], ["La", 0.1394, 0.7178, 0.8288], ["La", 0.0082, 0.9668, 0.9881], ["La", 0.4118, 0.554, 0.6566], ["P", 0.2287, 0.0202, 0.4081], ["O", 0.6175, 0.6594, 0.3092], ["O", 0.6236, 0.6553, 0.8546], ["O", 0.5981, 0.1158, 0.4853], ["O", 0.9133, 0.4138, 0.3662], ["O", 0.4372, 0.0224, 0.9249], ["O", 0.857, 0.74, 0.5619], ["La", 0.8553, 0.2477, 0.1387], ["La", 0.5308, 0.0185, 0.3104], ["O", 0.9519, 0.6434, 0.2753], ["La", 0.4733, 0.0058, 0.6014], ["O", 0.1198, 0.1884, 0.7219], ["P", 0.4827, 0.3157, 0.7754], ["P", 0.4538, 0.1097, 0.0289], ["O", 0.4112, 0.0559, 0.1372], ["O", 0.9416, 0.7722, 0.8988], ["O", 0.088, 0.6011, 0.4664], ["O", 0.4048, 0.4697, 0.3032]]}, "run_times": ["r²SCAN and HSE06 on the channel's crystal in our DFT code (8 atoms): 8 s on 16 vCPUs (Intel Xeon).", "melt, quench and vibrations of the glass with PET-MAD, 6 runs (97 atoms): 1,382 to 1,600 s each on 4 vCPUs (Intel Xeon).", "r²SCAN relaxation of the glass in our DFT code, 6 runs (97 atoms): 330 to 1,304 s each on 16 vCPUs (Intel Xeon).", "levels of the glass in our DFT code, once with HSE06 and twice with dielectric-dependent PBE0, 6 runs (97 atoms): 269 to 542 s each on 16 vCPUs (AMD EPYC, Intel Xeon).", "melt and quench of the insulator on the channel with PET-MAD, 10 runs (272 atoms): 745 to 1,387 s each on 16 vCPUs (AMD EPYC, Intel Xeon).", "r²SCAN relaxation of the stack in our DFT code, 10 runs (368 atoms): 270 to 1,021 s each on 16 vCPUs (AMD EPYC, Intel Xeon)."]}